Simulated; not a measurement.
{"formula": "V6W5Cr", "space_group": "Immm", "property": "magnetic ground state among collinear orders", "method": {"name": "r²SCAN", "program": "dft", "known_error": "On metals of V to Ni other than oxides and halides in our tests, it told rightly whether a magnet has a net moment or is an antiferromagnet in 82 of 96, made strong magnets' net moments 14% too large on average, and gave moments to 13 of 22 that have no magnetic order. Its competing phases and elements may have used any of our builds. Put on one zero, their energies agreed within 0.13 meV per atom in nine of ten, but about one magnetic run in fifty ended in another state."}, "notes": ["The moments are spins alone, and a site's is that within a sphere whose radius is about 0.4 of its atom's shortest bond.", "A label such as V1 counts that element's sites, in the structure's order.", "The values with spin–orbit coupling rest on a further run, with no atom moved and the spins started along c. All the others leave it out.", "r²SCAN puts the magnetic metals Cr, Fe and Co too low in energy beside many of their compounds, so one that has been made can seem unstable, most of all where that element is among its competing phases.", "Plain r²SCAN's moments in the antiferromagnetic metals that we tested were about right where the measured ones are large, but 1 to 2 μB too high where those are about 2 μB or less. Plain r²SCAN also gives moments, small or large, to many metals that have no magnetic order."], "caution": "Some of these results are doubtful; see the notes after them.", "values": {"magnetic_order": "antiferromagnetic", "kind_of_order_is_decided_in_this_method": true, "net_moment_μB_per_formula_unit": 0.0, "site_moments_μB": {"V1": [0.39, -0.39], "V2": [0.2, -0.2], "W1": [0.1, -0.1], "W2": [0.05, -0.05], "W3": [0.07, -0.07], "Cr": [1.81, -1.81]}, "with_spin_orbit": {"sizes_of_spin_moments_μB": {"V": {"from": 0.2, "to": 0.35}, "Cr": 1.86}}, "without_it_on_the_same_k_points": {"sizes_of_spin_moments_μB": {"V": {"from": 0.2, "to": 0.36}, "Cr": 1.88}}, "list_of_orders": [{"order": "the ground state's order (spins opposed in none of the Cr–Cr pairs at 4.31 Å and 2/3 at 7.47 Å)", "energy_meV_per_magnetic_atom": -35}, {"order": "spins opposed in all of the Cr–Cr pairs at 4.31 Å and 1/3 at 7.47 Å", "energy_meV_per_magnetic_atom": -10.9}, {"order": "spins opposed in all of the Cr–Cr pairs at 4.31 Å and 2/3 at 7.47 Å", "energy_meV_per_magnetic_atom": -3.0}, {"order": "parallel spins on Cr with V1 opposed", "energy_meV_per_magnetic_atom": 0}]}, "structure": {"cell": {"a": 4.309, "b": 6.098, "c": 12.953}, "sites": [["V", "4g", 0, 0.2523, 0], ["V", "8l", 0, 0.2494, 0.3342], ["W", "2b", 0, 0.5, 0.5], ["W", "4i", 0, 0, 0.1667], ["W", "4j", 0.5, 0, 0.3351], ["Cr", "2c", 0.5, 0.5, 0]], "relaxed_in": "r²SCAN", "starting_structure": "a calculated one from the Alexandria database"}, "ground_state": {"method": "r²SCAN", "program": "dft", "energy_above_hull_meV_per_atom": 28}, "notes_on_the_results": {"notes": ["By their coarse meshes of k-points, the list's energies can be several meV off.", "Spins are parallel out to 6.10 Å, and opposed in 2/3 of the Cr–Cr pairs at 7.47 Å and in none at 8.62 Å. The spins form alternating (001) layers, 6.5 Å apart.", "This is the lowest state found from 40 collinear starts. The list's distances and energies, per Cr, are from rougher runs with fewer k-points, on the structure relaxed from parallel spins. With the two compared states relaxed and with the full k-points, this state lies 41 meV per Cr below the state whose large Cr spins are parallel. The list leaves out the state without moments, which lies at +54."]}}